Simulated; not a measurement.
{"material": "amorphous Ge₄₉S₅₁", "family": "infrared chalcogenide glasses", "design": {"base": "Ge", "second": "S", "second_percent": 51, "third": null, "third_percent": 0, "fourth": null, "fourth_percent": 0}, "nominal_atomic_percent": {"Ge": 49.0, "S": 51.0}, "method": "One cell of this glass, which learned potentials quenched from the melt and DFT then relaxed. One cell's values scatter about the glass's. The melts were cooled under a load, which was chosen to bring six trial glasses near their measured densities. So fast a quench leaves more disorder than a real glass has, and the composition may really crystallise or unmix. VASP then calculated the cells in r²SCAN+rVV10 at one k-point, without spin. A cell counts as relaxed if no force is over 0.15 eV/Å. A learned potential proposes how the ions follow a strain or a field, and directions in which it slides are pinned. That can leave one cell's modulus a fifth too high. The moduli are Voigt's averages, an upper bound. Neighbours are counted within 0.4 Å of the sum of their covalent radii but not across four-membered rings, and their means are over the atoms. The mean bond length averages each kind of bond's median. The formation energy is from the elements' crystals and molecules, whose runs had their own cutoff and k-meshes, with no correction. The electrons' responses are plain r²SCAN's. The spectrum is of independent electrons on a finer mesh, with the empty bands raised by HSE06's shift. Tauc's line is fitted where α is 100,000 to 400,000 per cm. The index is at 1550 nm, from that spectrum alone. The index leaves out the defects' absorption, below the Tauc gap or under 0.25 eV in r²SCAN. A nearly gapless cell's index can be a fifth from the others'.", "check_against_measurements": {"summary": "Against measurements on chalcogenide films and glasses, this method's mean error, and its root-mean-square error in a change, were: density 3% low and 4% (32 cases, and 1 with no value); Young's modulus 14% low and 20% (32 cases); index 7% high and 11% (18 cases); dielectric constant κ 4% high and 24% (8 cases, and 2 with no value); Tauc gap 22% low and 29% (27 cases). Over amorphous materials of all sorts, they were 1% high and 2% for 50 bond lengths, and 1% high and 13% for 53 coordination numbers. Between like materials the Tauc gap did no better than predicting no change. There were too few cases to judge dielectric constant κ. No formation energy or thermal conductivity was compared.", "properties": {"density": {"bar": "met", "least_change_taken_as_resolved": "10%"}, "Young's modulus": {"bar": "missed, with an error in a change of 20%, against a bar of 13% and 44% for predicting no change", "least_change_taken_as_resolved": "22%"}, "refractive index": {"bar": "missed, with an error in a change of 11%, against a bar of 3.5% and 22% for predicting no change", "least_change_taken_as_resolved": "13%"}, "mean bond length": {"bar": "missed, with an error in a change of 2.7% among films, against a bar of 2% and 22% for predicting no change", "least_change_taken_as_resolved": "4%"}, "mean coordination number": {"bar": "missed, with an error in a change of 13% (15% among films), against a bar of 10% and 69% for predicting no change", "least_change_taken_as_resolved": "17%"}}, "failed": {"Tauc gap, between like materials": "an error in a change of 29%, against a bar of 9% and 24% for predicting no change"}}, "atoms_in_the_cell": {"Ge": 49, "S": 51}, "density_g_per_cm3": 3.722, "youngs_modulus_gpa": 41.756, "mean_coordination": 2.94, "mean_bond_length_angstrom": 2.369, "formation_energy_ev_per_atom": -0.178, "static_dielectric_constant": 18.416, "refractive_index": 3.132, "tauc_gap_ev": 0.987, "bulk_modulus_gpa": 27.197, "shear_modulus_gpa": 16.781, "electronic_dielectric_constant": 9.528, "hse06_gap_between_levels_at_gamma_ev": 0.883, "failures": [], "structure_from_the_learned_potential": {"cubic_cell_side_angstrom": 13.265, "positions_angstrom": {"Ge": [[11.396, 4.068, 11.011], [8.894, 10.126, 7.468], [3.06, 10.495, 11.2], [2.79, 10.661, 6.482], [9.413, 8.045, 0.71], [1.264, 3.933, 8.928], [9.653, 10.276, 12.584], [13.22, 8.684, 7.401], [9.54, 6.677, 4.58], [12.46, 11.038, 7.547], [7.269, 12.783, 1.492], [6.56, 7.486, 11.364], [1.661, 7.181, 4.9], [1.896, 2.015, 11.964], [5.738, 9.465, 0.876], [5.355, 1.271, 1.419], [12.411, 12.855, 9.292], [8.814, 2.642, 1.568], [5.749, 4.283, 8.981], [5.474, 9.191, 6.077], [4.012, 11.093, 8.729], [7.381, 4.219, 5.374], [1.147, 9.219, 0.562], [11.387, 1.292, 7.814], [13.04, 11.377, 12.481], [0.029, 3.818, 1.434], [9.811, 4.926, 8.003], [2.471, 7.105, 1.017], [3.37, 5.311, 12.668], [9.821, 7.831, 9.93], [10.342, 3.093, 3.425], [5.837, 2.254, 5.711], [10.548, 5.742, 0.859], [4.092, 5.262, 2.776], [1.799, 0.625, 7.322], [12.66, 10.149, 3.118], [1.658, 13.055, 12.997], [2.674, 5.589, 10.305], [6.396, 0.104, 6.869], [12.622, 0.66, 1.834], [13.092, 7.429, 9.541], [3.238, 9.078, 4.134], [7.39, 9.348, 3.383], [6.91, 12.892, 10.234], [5.304, 2.411, 12.276], [4.36, 1.488, 3.82], [9.792, 0.261, 6.107], [3.148, 4.199, 5.695], [5.829, 11.632, 5.183]], "S": [[5.815, 9.791, 8.291], [12.563, 5.486, 13.134], [7.146, 1.747, 11.187], [12.761, 7.859, 5.339], [4.318, 3.045, 7.255], [5.539, 4.666, 12.704], [11.916, 11.842, 1.291], [1.637, 5.88, 2.838], [1.801, 10.217, 2.621], [1.371, 5.353, 6.273], [12.09, 2.082, 0.258], [9.193, 0.546, 0.955], [6.756, 2.817, 2.363], [7.363, 5.282, 7.373], [1.363, 12.971, 9.471], [4.978, 0.02, 8.658], [4.62, 5.669, 5.004], [7.802, 8.838, 5.663], [8.272, 0.14, 8.043], [10.189, 2.753, 9.11], [3.691, 2.312, 10.665], [2.458, 2.669, 4.205], [7.145, 7.504, 0.507], [7.66, 11.789, 3.646], [12.536, 5.284, 9.09], [3.726, 12.23, 12.641], [11.881, 1.473, 3.825], [1.682, 7.604, 10.716], [7.423, 11.108, 13.222], [13.262, 2.144, 6.979], [4.689, 8.852, 12.054], [2.308, 3.504, 0.388], [0.234, 2.679, 10.624], [0.818, 11.902, 6.162], [11.675, 8.317, 11.041], [4.298, 7.655, 2.289], [1.572, 0.437, 1.928], [9.115, 4.19, 0.002], [11.421, 12.596, 11.214], [7.645, 5.676, 3.683], [9.511, 3.268, 5.502], [3.936, 12.598, 4.42], [12.47, 8.47, 1.53], [2.209, 8.664, 7.439], [11.157, 5.217, 3.051], [9.189, 5.735, 10.25], [4.486, 6.211, 9.104], [10.675, 11.186, 6.138], [8.33, 9.284, 10.789], [9.588, 8.585, 2.958], [10.188, 8.134, 7.782]]}}, "structure_relaxed_by_dft": {"cubic_cell_side_angstrom": 13.233, "positions_angstrom": {"Ge": [[11.428, 4.032, 10.96], [8.905, 10.17, 7.457], [2.992, 10.474, 11.272], [2.837, 10.7, 6.476], [9.487, 8.087, 0.727], [1.339, 3.845, 8.864], [9.617, 10.353, 12.545], [13.231, 8.666, 7.384], [9.524, 6.683, 4.596], [12.413, 10.993, 7.488], [7.201, 12.778, 1.482], [6.588, 7.492, 11.334], [1.715, 7.212, 4.817], [1.838, 1.901, 12.001], [5.699, 9.456, 0.832], [5.38, 1.326, 1.413], [12.307, 12.811, 9.228], [8.838, 2.664, 1.549], [5.764, 4.222, 8.939], [5.455, 9.082, 6.235], [3.935, 11.107, 8.8], [7.32, 4.217, 5.343], [1.17, 9.259, 0.597], [11.349, 1.284, 7.717], [12.738, 11.299, 12.423], [0.02, 3.789, 1.447], [9.828, 4.956, 7.978], [2.486, 7.104, 0.993], [3.344, 5.253, 12.64], [9.82, 7.861, 9.922], [10.334, 3.115, 3.421], [5.799, 2.252, 5.646], [10.57, 5.762, 0.862], [4.118, 5.222, 2.742], [1.775, 0.593, 7.279], [12.62, 10.049, 3.226], [1.561, 12.881, 13.037], [2.684, 5.542, 10.263], [6.328, 0.08, 6.81], [12.502, 0.628, 1.852], [13.088, 7.378, 9.516], [3.397, 9.072, 4.107], [7.33, 9.293, 3.407], [7.011, 12.901, 10.113], [5.349, 2.387, 12.27], [4.334, 1.466, 3.778], [9.773, 0.268, 5.992], [3.131, 4.185, 5.654], [5.694, 11.548, 5.15]], "S": [[5.77, 9.791, 8.427], [12.572, 5.455, 13.08], [7.208, 1.767, 11.226], [12.775, 7.925, 5.271], [4.235, 2.965, 7.196], [5.539, 4.612, 12.724], [11.782, 11.79, 1.346], [1.656, 5.84, 2.794], [1.81, 10.161, 2.705], [1.366, 5.378, 6.196], [12.006, 2.049, 0.256], [9.146, 0.545, 0.951], [6.796, 2.828, 2.4], [7.345, 5.271, 7.342], [1.298, 12.927, 9.429], [5.02, 0.062, 8.698], [4.674, 5.606, 5.011], [7.784, 8.839, 5.682], [8.25, 0.217, 7.91], [10.162, 2.771, 9.043], [3.703, 2.153, 10.755], [2.46, 2.697, 4.079], [7.171, 7.535, 0.498], [7.565, 11.798, 3.6], [12.563, 5.232, 9.031], [3.694, 12.135, 12.809], [11.882, 1.524, 3.854], [1.706, 7.55, 10.711], [7.362, 11.177, 13.11], [13.222, 2.109, 6.878], [4.669, 8.808, 11.992], [2.281, 3.437, 0.414], [0.253, 2.635, 10.597], [0.794, 11.872, 6.091], [11.69, 8.288, 11.044], [4.322, 7.602, 2.29], [1.486, 0.389, 1.973], [9.085, 4.248, 0.014], [11.217, 12.708, 11.126], [7.618, 5.686, 3.661], [9.416, 3.192, 5.463], [3.839, 12.57, 4.285], [12.474, 8.403, 1.579], [2.235, 8.672, 7.422], [11.152, 5.242, 3.065], [9.192, 5.753, 10.231], [4.537, 6.167, 9.1], [10.655, 11.127, 6.027], [8.337, 9.34, 10.747], [9.586, 8.588, 3.008], [10.173, 8.163, 7.77]]}}, "run_times": ["melt and quench on a learned NEP in LAMMPS, and an anneal on PET-MAD-S 1.6, 6 runs (100 atoms): 829 to 928 s each on 4 vCPUs (Intel Xeon).", "r²SCAN+rVV10 relaxation in VASP, 6 runs (100 atoms): 353 to 1,541 s each on 16 vCPUs (AMD EPYC, Intel Xeon).", "r²SCAN response to a field in VASP, 4 runs (100 atoms): 1,248 to 2,606 s each on 16 vCPUs (AMD EPYC, Intel Xeon).", "r²SCAN+rVV10 force constants in VASP, 4 runs (100 atoms): 432 to 709 s each on 16 vCPUs (AMD EPYC, Intel Xeon).", "r²SCAN+rVV10 elastic constants in VASP, 6 runs (100 atoms): 592 to 1,098 s each on 16 vCPUs (AMD EPYC, Intel Xeon).", "HSE06 levels in VASP, 4 runs (100 atoms): 120 to 210 s each on 16 vCPUs (AMD EPYC, Intel Xeon).", "r²SCAN optical spectrum in VASP, 4 runs (100 atoms): 342 to 619 s each on 16 vCPUs (AMD EPYC, Intel Xeon)."]}